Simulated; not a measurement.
{"formula": "Cr2O3", "space_group": "R-3c", "property": "the elastic constants, and the bulk, shear and Young's moduli", "method": {"name": "small strains, starting from the crystal as relaxed in PBEsol", "program": "our DFT code", "run_in": "PBEsol", "as_run": ["Our DFT code strained the relaxed crystal, in PBEsol."], "in_general": "The cell is strained slightly along each independent direction, its atoms are relaxed, and the elastic constants are read from the stresses, in the ground state's own method and magnetic order. The moduli are Hill's means for a dense polycrystal at 0 K. They say how a perfect crystal gives at first, and nothing of when it yields or breaks. Our DFT code, VASP or ABINIT gives the forces and stresses, and our own scripts fit the constants to them. Outside our DFT code they also relax the atoms, and they correct VASP's stress for its cutoff."}, "notes": ["Our DFT code strained the relaxed crystal, in PBEsol."], "structure": {"cell": {"a": 4.842, "c": 13.73}, "sites": [["Cr", "12c", 0, 0, 0.1563], ["O", "18e", 0.3153, 0, 0.25]], "relaxed_in": "PBEsol", "starting_structure": "a measured one from the Crystallography Open Database"}, "values": {"bulk_modulus_in_GPa": 221, "shear_modulus_in_GPa": 97, "Young's_modulus_in_GPa": 254}, "notes_on_the_results": {"notes": ["Elastic constants in GPa (atoms relaxed under strains of about 1%, x along a and y in the plane of a and b): C₁₁ = 306, C₁₂ = 139, C₁₃ = 192, C₃₃ = 352, C₄₄ = 153, C₁₄ = −36.5.", "A polycrystal, by Hill's mean: bulk modulus 221 GPa, shear modulus 97.0 GPa, Young's modulus 254 GPa, Poisson's ratio 0.31."]}, "run_times": {"this_calculation": ["Our DFT code, PBEsol relaxation in a fixed cell for the elastic constants, 4 runs (10 atoms, 6×6×6 k-mesh, spin-polarised): from 16 s (4 steps) to 26 s (5 steps) on 16 vCPUs (Intel Xeon), summing to 77 s.", "Our DFT code, PBEsol relaxation in a fixed cell for the elastic constants (10 atoms, 6×6×6 k-mesh, spin-polarised, 1 step): 61 s on 4 vCPUs (Intel Xeon).", "Together these used 25 vCPU-minutes."]}}